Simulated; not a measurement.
{"film": "amorphous In–Ga–Zn oxide (In:Ga:Zn = 3:2:1)", "defect": "an oxygen vacancy", "series": "Oxygen vacancies in amorphous In–Ga–Zn oxide (In:Ga:Zn = 3:2:1), from site to site", "method": "Plane-wave PAW DFT in our DFT code, at the one k-point (¼, ¼, ¼) and at the film's own fixed lattice. r²SCAN found the structures, with the middle of a smooth cutoff at 330 eV in the searches and then at 540 eV. HSE06, DD-PBE0 and HISS are single points at those structures, at 510 eV. DD-PBE0 has 1/ε∞ = 0.267 of exact exchange, by the film's calculated ε∞, and HISS is a double range-separated hybrid. An even number of electrons was relaxed without spin, and then tested for a lower magnetic state in r²SCAN, but in the hybrids only at saddles with a narrow gap. \"HSE06, relaxed\" is no single point, but has each structure converged again in HSE06. At each charge DFT relaxed starting structures about the site, and for a full shell that stayed there a learned potential proposed more. The lowest form at the site was taken, which needn't be the lowest in the cell. Where hops were searched, it then settled, step by step, into any lower minimum that it reaches with its electrons kept, either over less than 0.2 eV or, if that minimum is no hop away, by a way no higher than its lowest hop. Values are for the settled form unless they say otherwise. A vacancy lies at that O site of the perfect film which is left over when all O are matched to those by the least movement, so it can move while trapped electrons stay on some of the same metals. An ionised one often settles at another site, and its main level then includes that move. Annealing, which wasn't done, would let an ionised one find lower sites and the glass close up further about it, and so raise its levels. A formation energy has the Fermi level at the conduction edge, counts O from ½O₂ and H from ½H₂ at rest, and has Kumagai and Oba's correction for a charge's images. A level (q/q′) is the Fermi level at which those charges tie. Levels are counted from the same method's conduction edge in the perfect cell, with its atoms at rest, so a negative one is in the gap and a positive one in the band. That edge is at Γ, from a 2×2×2 mesh. Electrons that spread over more than a quarter of the atoms are the band's, and give no value. Atoms' shares and charges, lengths and harmonic wavenumbers are r²SCAN's. A free energy adds the ideal gas and three modes for each atom that comes or goes, and no other change in the film's vibrations or edges. To see whether the glass itself had relaxed, each full shell's form was undone, with any missing O put back in the best of up to 25 holes. A form one hop away wasn't, and may include such a gain. It's the end of one of the lowest few hops, and others may end lower. In, Ga and Zn count as bonded to O within 2.65, 2.35 and 2.5 Å, and to H within 2.45, 2.2 and 2.25. A bond to O is broken or made if it passes that by 0.15 Å on both sides. Coordinates are in Å from the O, the vacant site, the H or the middle of two H.", "film's_making": "The film is modelled by 8 cubic, periodic and stoichiometric cells of 174 atoms, with no surface and no hydrogen of their own. A learned potential cooled each from a melt, at 10 K/ps from 1,900 to 700 K, at no pressure. r²SCAN relaxed the cells to zero pressure, though a cube keeps a shear stress of about 1 GPa, and aged them: it put a vacancy (neutral, and +2) or a proton at each O, or a hydride beside each metal atom, relaxed, undid that and relaxed again, and kept any form that was over 0.04 eV lower with no O–O or metal–metal bond. A wider search can still find lower ones. A sputtered or ALD film isn't made so, and its structure may differ.", "known_errors": "At 34 sites r²SCAN's search was repeated with twice the effort and another seed. Of their 60 forms, 49 kept their energy within 0.05 eV. Seven came out lower, by up to 0.4 eV (about 30% of r²SCAN's gap), and four higher, by up to 0.75. Forms in five compositions were relaxed again in cells eight times as large, in r²SCAN at the lower cutoff and with no new search. Some bare vacancies then gave their electrons to the band, and fell by 0.4 to 1.5 eV (30% of r²SCAN's gap or more), so the small cell can hold forms that a film wouldn't. They were all three neutral ones whose filled level lay within 0.3 eV of the conduction edge, three of 13 from there to 0.7, and seven of nine at +1 within 0.6, but none of 13 deeper forms. With electrons kept at the defect, 39 levels moved by 0.05 eV (root mean square; 4% of that gap), and 81 formation energies by 0.06, but 20 others, in which more than five atoms move over 0.5 Å, by 0.18 (15%). At the same structures, 16 r²SCAN levels differed in VASP by 0.04 eV, and 40 formation energies by 0.07 (root mean squares; 3 and 5% of the gap). From each method's conduction edge, 29 levels lay on average 0.57 eV higher in r²SCAN than in the RPA with G₀W₀'s edge, and 0.40 higher in HSE06 (19 and 14% of G₀W₀'s gap). DD-PBE0's and HISS's differed from the RPA's by 2 and 5% of it (root mean squares), though their gaps are 17% wider. Where the ionised vacancy barely stays at its site, how far it settles depends on the search. ", "lab_check": "We found no measured thermodynamic level or formation energy of this defect in an amorphous film, so those and their trends with composition are unchecked. In crystalline ZnO, each method makes the vacancy deep, with no stable +1 charge, as is observed. Its filled level's depth there was 32% (1.0 eV) less than its absorption peak's energy in HSE06, which misses our bar of 0.8 eV, and 9 to 11% less in DD-PBE0 and HISS. With no bar set, 53 neutral vacancies' filled levels in amorphous InGaZnO₄ were compared with the mean optical depths of states in two sorts of transistor, which were put down to vacancies only by comparison with DFT. On average HSE06's were 17 and 31% too shallow, DD-PBE0's 36 and 13% too deep, and HISS's within 15%. HSE06's gap of amorphous InGaZnO₄ is 21% under measured ones, and DD-PBE0's and HISS's are 8 to 9% over.", "cell": {"atoms": "In36 Ga24 Zn12 O102", "side_Å": 13.08, "film's_density_g/cm³": 6.15}, "site": "cell 2, site 82 (In2Zn), an O that was chosen at random, apart from its cell's others", "that_O_in_the_perfect_film": {"its_metals_(and_how_many_O_each_has)": "Zn at 2.01 Å (5 O), In at 2.04 Å (5 O), In at 2.10 Å (5 O)", "Bader_charge_e": -1.25, "electron's_potential_energy_over_the_mean_at_O_eV": 0.44, "atoms_within_3.5_Å_xyz": "O 0.00 0.00 0.00; Zn 0.12 2.00 0.19; In -0.64 -0.95 -1.69; In -0.75 -1.31 1.47; Ga 2.49 -0.29 -1.18; O -0.66 -2.69 -0.27; O 2.40 1.34 -0.48; O 1.21 -0.40 -2.57; O -1.02 0.30 2.75; O -1.76 2.37 0.64; O 2.74 -1.89 -0.32; O -2.54 -0.14 -2.23; Ga -2.22 1.55 2.19"}, "cell's_gap_eV": {"r²SCAN": 1.1, "HSE06": 2.18, "DD-PBE0": 3.04, "HISS": 3.07, "HSE06, relaxed": 2.29}, "calculated_static_permittivity_in_the_correction": 14.0, "charges": [{"charge": "+2", "starting_structures": "27", "film's_change": {"furthest_move": "Zn by 0.82 Å", "move_over_0.5_Å": "1 Zn, 2 In and 1 O", "bonds_broken": "1 In–O", "bonds_made": "3 In–O"}, "atoms_within_3.5_Å_xyz": "O -0.28 -2.08 -0.11; In -0.53 -1.18 -1.95; In -1.07 -1.71 1.70; O 2.29 1.33 -0.43; O -0.95 0.15 2.55; Zn -0.01 2.81 0.30; O 1.26 -0.33 -2.52; Ga 2.62 -0.25 -1.20; O -1.76 2.25 0.53; O -2.37 -0.20 -2.26; Ga -2.17 1.45 2.13; O 2.89 -1.86 -0.34", "formation_energy_eV": {"r²SCAN": 2.37, "HSE06": 2.5, "DD-PBE0": 3.25, "HISS": 3.44, "HSE06, relaxed": 2.57}, "of_which_the_images'_correction_in_r²SCAN_eV": 0.38, "a_lower_form_one_hop_away": {"hop": "the vacancy moves", "barrier_in_r²SCAN_eV": 0.24, "formation_energy_eV": {"r²SCAN": 2.08, "HSE06": 2.28, "DD-PBE0": 3.04, "HISS": 3.31, "HSE06, relaxed": 2.38}}}, {"charge": "+1", "starting_structures": "4, of which 4 gave electrons to the conduction band", "no_form": "r²SCAN found none here, and the hybrids weren't tried."}, {"charge": "0", "starting_structures": "34, of which 4 gave electrons to the conduction band", "trapped_electrons": {"of_the_highest_filled_level": "In with 4 O has 31% (and gains 0.88 e), In with 4 O has 7% (and gains 0.21 e)", "closest_of_those_metals": "In–In at 2.96 Å, against 3.18 in the perfect film"}, "film's_change": {"furthest_move": "Zn by 0.89 Å", "move_over_0.5_Å": "1 Zn and 1 In", "bonds_made": "1 Zn–O"}, "atoms_within_3.5_Å_xyz": "In -0.75 -0.57 -1.31; In -0.91 -1.55 1.48; O 2.30 1.28 -0.42; O -0.95 0.21 2.56; O 1.18 -0.37 -2.49; Ga 2.55 -0.32 -1.19; Zn -0.07 2.87 0.31; O -1.82 2.26 0.51; O -0.70 -2.93 -0.12; O 2.72 -1.91 -0.29; Ga -2.19 1.48 2.13", "trapped_electrons'_Kohn–Sham_level_eV": {"r²SCAN": -0.67, "HSE06": -1.23, "DD-PBE0": -2.01, "HISS": -1.74, "HSE06, relaxed": -1.43}, "formation_energy_eV": {"r²SCAN": 2.8, "HSE06": 2.6, "DD-PBE0": 2.64, "HISS": 2.99, "HSE06, relaxed": 2.59}}], "level_(+2/0)_from_the_conduction_edge_eV": {"r²SCAN": 0.21, "HSE06": 0.05, "DD-PBE0": -0.31, "HISS": -0.23, "HSE06, relaxed": 0.01}, "that_level_with_the_lower_forms_one_hop_away_eV": {"r²SCAN": 0.36, "HSE06": 0.16, "DD-PBE0": -0.2, "HISS": -0.16, "HSE06, relaxed": 0.11}, "stable_charge_at_the_conduction_edge,_before_any_hop": {"r²SCAN": "+2", "HSE06": "+2", "DD-PBE0": "0", "HISS": "0", "HSE06, relaxed": "+2"}, "those_methods_agree_on_it": false, "notes": ["At charge 0, r²SCAN's search found a way under 0.2 eV high on which it gives electrons to the conduction band."], "note_on_the_runs": "A run of rough relaxations has up to four, with the time of all and the steps of the longest.", "run_times": ["rough r²SCAN relaxations of a search, in our DFT code, 28 runs (173 to 174 atoms): 57 to 939 s each on 8 vCPUs (AMD EPYC, Intel Xeon).", "relaxations with a learned potential, and not DFT, 2 runs (173 atoms): 7 s each on one shared H100.", "r²SCAN relaxation and single point, in our DFT code, 3 runs (173 to 174 atoms): 163 to 259 s each on 8 vCPUs (AMD EPYC).", "single points in HSE06, DD-PBE0, HISS, with the search for lower states, in our DFT code, 3 runs (173 to 174 atoms): 37 to 60 s each on one H200.", "HSE06 relaxation and single point, in our DFT code, 3 runs (173 to 174 atoms): 20 to 33 s each on one H200.", "rough r²SCAN relaxations of a search, in our DFT code (173 atoms): 344 s on 4 vCPUs (AMD EPYC).", "the molecule O₂ in each method, in our DFT code (2 atoms): 291 s on 8 vCPUs (AMD EPYC).", "r²SCAN force constants by finite differences, in our DFT code (174 atoms): 191 s on 8 vCPUs (AMD EPYC).", "single points in r²SCAN, HSE06, DD-PBE0, HISS, with the search for lower states, in our DFT code (174 atoms): 122 s on one H200.", "single points in HSE06, with the search for lower states, in our DFT code (174 atoms): 36 s on one H200."]}